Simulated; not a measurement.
{"series": "Films of Ru(0001) between two crystals of Rh(111)", "what_changes": "the film's thickness", "about": "These values are gathered from the members' own records, and the series may have further members that aren't given here. A pair of members is compared in the methods that have both. The methods disagree on it if two put it in opposite orders, each by more than any stated margin, and it's otherwise too close to tell if one is within that margin. Signs are counted likewise. A percentage is null where the mean size is within the margin. Agreement between methods doesn't show that they're right.", "quantities": [{"quantity": "the specific resistance at 300 K, in fΩ m²", "methods_and_checks": ["Landauer transmission at zero bias between perfect leads, by plane-wave DFT, with every method on one structure. The value is 1/G − (1/G₁ + 1/G₂)/2, where G₁ and G₂ are the ballistic conductances of the two leads alone. This method missed its lab check. On sharp joins of 27 pairs of elemental metals, the main method differed from the resistances measured in cold, mostly sputtered multilayers by a factor of 1.8 on average, with 16 too high, and several off by over threefold. A magnet counted by a quarter of the sum of its two spins' resistances. Without the 4 pairs that mix most in those samples the mean factor was 1.6. Where two pairs' measurements differ by over 75%, it ordered them rightly 83% of the time. Through a layer of h-BN it was many orders of magnitude under the one measurement, whose transferred sheet may not have been in clean contact. We found no usable measurement for a conducting liner, a residue or a compound's join."], "members": [{"member": "1 atomic plane of Ru(0001)", "note": "4:4:4 cells of Rh:Ru:Rh, with their closest rows 0° apart and strains of up to 0.4%. Other forms, in r²SCAN: 0.284 (0.03 J/m² higher).", "r²SCAN": 0.247, "PBEsol": 0.245, "LAK": 0.246}, {"member": "2 atomic planes of Ru(0001)", "note": "4:4:4 cells of Rh:Ru:Rh, with their closest rows 0° apart and strains of up to 0.4%. Other forms, in r²SCAN: 0.321 (0.01 J/m² higher).", "r²SCAN": 0.335, "PBEsol": 0.344, "LAK": 0.327}, {"member": "4 atomic planes of Ru(0001)", "note": "4:4:4 cells of Rh:Ru:Rh, with their closest rows 0° apart and strains of up to 0.4%. Other forms, in r²SCAN: 0.461 (0.02 J/m² higher).", "r²SCAN": 0.483, "PBEsol": 0.477, "LAK": 0.491}, {"member": "7 atomic planes of Ru(0001)", "note": "4:4:4 cells of Rh:Ru:Rh, with their closest rows 0° apart and strains of up to 0.4%. Other forms, in r²SCAN: 0.509 (0.01 J/m² higher).", "r²SCAN": 0.523, "PBEsol": 0.507, "LAK": 0.527}], "agreement": {"margin": 0.02, "all methods": {"on_each_member's_sign": {"agree": 4, "disagree": 0}, "on_each_pair's_order": {"agree": 6, "disagree": 0}}, "PBEsol against r²SCAN": {"on_each_member's_sign": {"agree": 4, "disagree": 0}, "on_each_pair's_order": {"agree": 6, "disagree": 0}, "mean_difference": -0.00375, "mean_absolute_difference_as_percent_of_the_mean_size": 2.1, "mean_absolute_difference_in_changes_between_members_as_percent_of_their_mean_size": 8.1}, "LAK against r²SCAN": {"on_each_member's_sign": {"agree": 4, "disagree": 0}, "on_each_pair's_order": {"agree": 6, "disagree": 0}, "mean_difference": 0.00075, "mean_absolute_difference_as_percent_of_the_mean_size": 1.3, "mean_absolute_difference_in_changes_between_members_as_percent_of_their_mean_size": 5.4}}}, {"quantity": "the work of adhesion (the least, where several interfaces were parted), in J/m²", "methods_and_checks": ["Plane-wave DFT, at 0 K, with the other methods as single points. Works of adhesion missed our lab check, on 12 similar pairs, nearly all with Cu. Clean cells at 0 K differed from the measurements, most of which were made hot, by 99% of their size on average (10 too high)."], "members": [{"member": "1 atomic plane of Ru(0001)", "note": "4:4:4 cells of Rh:Ru:Rh, with their closest rows 0° apart and strains of up to 0.4%.", "r²SCAN": 5.19, "PBEsol": 5.6, "RPBE": 4.35}, {"member": "2 atomic planes of Ru(0001)", "note": "4:4:4 cells of Rh:Ru:Rh, with their closest rows 0° apart and strains of up to 0.4%.", "r²SCAN": 5.13, "PBEsol": 5.54, "RPBE": 4.29}, {"member": "4 atomic planes of Ru(0001)", "note": "4:4:4 cells of Rh:Ru:Rh, with their closest rows 0° apart and strains of up to 0.4%.", "r²SCAN": 5.09, "PBEsol": 5.49, "RPBE": 4.25}, {"member": "7 atomic planes of Ru(0001)", "note": "4:4:4 cells of Rh:Ru:Rh, with their closest rows 0° apart and strains of up to 0.4%.", "r²SCAN": 5.09, "PBEsol": 5.49, "RPBE": 4.25}], "agreement": {"margin": 0.05, "all methods": {"on_each_member's_sign": {"agree": 4, "disagree": 0}, "on_each_pair's_order": {"agree": 3, "disagree": 0, "too_close_to_tell": 3}}, "PBEsol against r²SCAN": {"on_each_member's_sign": {"agree": 4, "disagree": 0}, "on_each_pair's_order": {"agree": 3, "disagree": 0, "too_close_to_tell": 3}, "mean_difference": 0.405, "mean_absolute_difference_as_percent_of_the_mean_size": 7.9, "mean_absolute_difference_in_changes_between_members_as_percent_of_their_mean_size": 11.8}, "RPBE against r²SCAN": {"on_each_member's_sign": {"agree": 4, "disagree": 0}, "on_each_pair's_order": {"agree": 3, "disagree": 0, "too_close_to_tell": 3}, "mean_difference": -0.84, "mean_absolute_difference_as_percent_of_the_mean_size": 16.4, "mean_absolute_difference_in_changes_between_members_as_percent_of_their_mean_size": 0.0}}}]}